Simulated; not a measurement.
{"formula": "BaAuZn2Ga", "space_group": "I4mm", "property": "electric field gradients and quadrupole couplings", "method": {"name": "r²SCAN", "program": "dft", "known_error": "These runs use's own PAW data, which differ from the ground state's."}, "notes": ["The gradients are for atoms at rest. Vzz is the tensor's principal value of largest size. A coupling is the size of eQVzz/h, for the isotope's tabulated quadrupole moment Q (Stone, IAEA, INDC(NDS)-0833, 2021).", "Spin–orbit coupling is left out, which can move the gradients at and beside Au. In our tests it moved some heavy elements' by next to nothing, and Bi's in Bi₂Se₃ by over half."], "caution": "Some of these results are doubtful; see the notes after them.", "structure": {"cell": {"a": 4.58, "c": 10.596}, "sites": [["Ba", "2a", 0, 0, 0], ["Au", "2a", 0, 0, 0.3758], ["Zn", "4b", 0, 0.5, 0.2442], ["Ga", "2a", 0, 0, 0.6296]], "relaxed_in": "r²SCAN", "starting_structure": "a calculated one from the Open Quantum Materials Database"}, "values": {"sites": {"Ba": {"Vzz_1e21_V_per_m2": 2.41, "asymmetry": 0.0, "isotope": "137Ba", "quadrupole_coupling_size_MHz": 13.8, "highest_NQR_line_MHz": 6.88}, "Au": {"Vzz_1e21_V_per_m2": -11.6, "asymmetry": 0.0, "Vzz_axis": "along c (towards a neighbouring Ga)", "isotope": "197Au", "quadrupole_coupling_size_MHz": 153, "highest_NQR_line_MHz": 76.4}, "Zn": {"Vzz_1e21_V_per_m2": -2.71, "asymmetry": 0.66, "isotope": "67Zn", "quadrupole_coupling_size_MHz": 8.01, "highest_NQR_line_MHz": 2.24}, "Ga": {"Vzz_1e21_V_per_m2": 3.49, "asymmetry": 0.0, "isotope": "69Ga", "quadrupole_coupling_size_MHz": 14.4, "highest_NQR_line_MHz": 7.22}}}, "ground_state": {"method": "r²SCAN", "program": "dft", "energy_above_hull_meV_per_atom": 37, "magnetic_order": "none"}, "notes_on_the_results": {"notes": ["By Löwdin's projections in the DFT code, Au's d orbitals hold 9.72 electrons, and dxy + dx²−y² − (dxz + dyz)/2 − dz² is +0.01, with z along the axis of Vzz. These counts move charge from anions to cations, so they compare only between sites with like neighbours, and to about 0.03 electron. A positive imbalance makes Vzz more positive, but uneven p orbitals, which aren't counted, often outweigh it.", "The gradient at Au is less sure than the known error says. Those of linear gold(I) were 11 to 38% too small, and those of square-planar gold(III) up to 1.9 mm/s off, most of all where the measured one is near zero.", "At Ba, Zn and Ga, a coarser mesh of k-points may change the gradient by up to a quarter, or by 0.04 × 10²¹ V/m² where it is small."]}, "run_times": {"this_property": ["r²SCAN single point with electric field gradients (5 atoms, 3,888 k-points): 29 s on 4 vCPUs (Intel Xeon).", "r²SCAN single point with electric field gradients on a coarser k-mesh as a check (5 atoms, 1,600 k-points): 50 s on 4 vCPUs (Intel Xeon).", "r²SCAN single point (5 atoms, 864 k-points): 24 s on 4 vCPUs (AMD EPYC).", "Together these used 6.9 vCPU-minutes."]}}